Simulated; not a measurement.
{"material": "amorphous SiO₂/largely crystalline HfO₂ with an oxide layer of 75% Y and 25% Mo", "family": "dipole layers between amorphous silica and largely crystalline hafnia", "design": {"dopant": "Y", "codopant": "Mo", "share": 25}, "added_cations_1e14_per_cm2": {"Mo": 1.81, "Y": 5.44}, "method": "Learned potentials made this structure. NEP89 quenched the two films, and PET-MAD relaxed them, and then, with every mass set to 25 u, melted the middle of the stack at 5000 K, held it at 3200 K for 4.5 ps, cooled it to 1400 K in 9 ps and then to 100 K, and relaxed it. r²SCAN at 500 eV (PAW, Γ point, dipole correction) then relaxed it for up to 12 steps, towards 0.12 eV/Å. Atoms tagged 0 stayed where the potentials put them, and those tagged 2 moved as one body. The undoped stacks' and crystalline oxides' values were calculated beforehand in the DFT code, with the same PAW files. A threshold shift is the vacuum step of a blank, which is the same stack with a layer of HfO₂, less this stack's.", "check_against_measurements": "This method missed its check: for six elements, differences between mean shifts were 0.32 V off, where 0.25 was allowed and predicting no change gives 0.44. That supports a large change's direction, and not its size. The other quantities are unchecked. No measured shift was compared for Mo. Measured with Y alone, in other stacks: −0.14 V for 0.1 nm of its oxide, and −0.22 V for 0.7 nm (Zheng et al., IEEE Transactions on Electron Devices, 2022).", "limits": "There is no silicon channel, gate metal or fixed charge, and the layer was put at the interface by hand. The potentials have no explicit long-range electrostatics. PET-MAD's energies favour large dipoles more than r²SCAN's do, so it probably exaggerates differences between layers. The slab's free faces can set its gap. The melt's height is fixed by an assumed volume for each oxide, which the added thickness mostly repeats.", "note": "This is one small glass. Its step scatters from glass to glass by 0.6 to 1.2 V, depending on the layer, so only the mean of many is a prediction. A state's shares are as the DFT code divides it among the atoms, and another division would give other shares.", "zero_of_the_shifts": "The blank only adds HfO₂ to HfO₂, which should shift nothing, yet its vacuum step lies 0.26 ± 0.05 V from that of the stack with no layer, for an unknown cause. So the zero of these shifts is unsure by about that much, and those from the blank were mostly more negative than the measured ones.", "threshold_shift_of_all_cells_V": {"mean": -0.419, "standard_error": 0.08, "cells": 128, "mean_from_the_stack_with_no_layer": -0.154}, "r2SCAN": {"vacuum_step_hafnia_less_silica_eV": -0.97, "slab_gap_eV": 2.345, "highest_filled_state_shares": {"O": 0.95, "Si": 0.0, "Hf": 0.03, "Y": 0.01, "Mo": 0.0}, "lowest_empty_state_shares": {"O": 0.36, "Si": 0.01, "Hf": 0.03, "Y": 0.01, "Mo": 0.59}, "threshold_shift_V": -0.855, "largest_force_left_eV_per_angstrom": 0.235, "dopants": {"Mo": {"effective_coordination_number": 4.12, "oxygen_bond_angstrom": 1.81, "share_of_its_oxygens_on_Si": 0.11, "share_of_its_oxygens_on_Hf": 0.67}, "Y": {"effective_coordination_number": 5.38, "oxygen_bond_angstrom": 2.262, "share_of_its_oxygens_on_Si": 0.25, "share_of_its_oxygens_on_Hf": 0.71}}, "Si_O_Si_bridges": 44, "oxygens_on_one_Si": 8, "O_O_bonds": 0}, "structure_from_the_learned_potentials": {"cell_angstrom": [10.5, 10.5, 29.0], "elements": "O Si O O O O O O Si Si O O O Si O O O Si O O Si O O O Si Si O Si Si Si Si O O O O O O Si Si O Si O Si O O O O O Si Si O O O Si O O O Si O O Si O Si O O Si Si O O O O O Hf O O O Hf O O O O O O O O O Hf O Hf O O O O O O O Hf O O O O O Hf O Hf O O O Hf O Hf Hf Hf O O O Hf O Hf Hf O O O Hf Hf O Hf O Hf O O Hf O O O Hf O Hf Hf Hf O Hf O O O O Y Y O O O O O O O O O Y Y O Mo O Y O Y Mo O", "tags": "11000011000111110101000110110001100010001001010111000100100101010110100021211122221122221212212211122111121222221212111121122122212211111212211111111111111111111111111", "positions_angstrom": [[1.295, 3.89, 13.663], [0.698, 1.25, 9.131], [7.84, 9.416, 5.489], [8.157, 5.403, 7.278], [1.144, 0.239, 5.736], [3.814, 4.537, 5.476], [4.655, 10.327, 9.995], [6.758, 8.843, 10.16], [5.002, 1.686, 6.011], [2.759, 5.348, 6.439], [5.724, 2.92, 5.265], [5.593, 7.196, 11.91], [6.845, 0.959, 9.494], [6.575, 8.546, 11.775], [8.082, 1.083, 13.758], [1.224, 1.029, 13.17], [7.448, 3.324, 8.787], [10.295, 3.97, 10.613], [1.737, 1.59, 7.858], [5.05, 3.004, 9.848], [8.158, 5.497, 5.651], [0.932, 2.723, 5.538], [3.029, 6.828, 5.857], [9.436, 4.916, 9.599], [8.623, 4.834, 12.718], [9.995, 9.21, 8.541], [9.861, 8.52, 9.959], [2.005, 4.592, 12.394], [6.322, 9.556, 6.055], [4.019, 7.942, 6.473], [8.679, 4.283, 8.328], [5.459, 5.722, 9.781], [1.063, 8.982, 12.376], [1.177, 5.092, 6.338], [6.14, 9.698, 7.673], [0.122, 8.522, 5.493], [3.188, 10.171, 12.188], [4.744, 5.787, 8.335], [5.435, 4.437, 5.72], [9.903, 0.354, 8.591], [1.556, 10.481, 11.984], [5.652, 0.36, 5.395], [0.051, 3.935, 6.116], [4.929, 7.626, 14.75], [9.838, 3.474, 7.51], [5.36, 4.429, 12.063], [8.956, 8.503, 7.529], [1.362, 0.446, 10.429], [4.568, 3.177, 11.387], [6.194, 2.327, 8.901], [4.578, 7.365, 7.91], [5.369, 8.294, 5.641], [9.338, 4.465, 5.162], [4.608, 0.179, 11.589], [8.583, 6.984, 5.25], [2.973, 9.179, 6.382], [0.271, 2.636, 9.865], [1.333, 9.26, 6.339], [5.412, 1.902, 7.556], [3.027, 3.554, 11.649], [9.041, 8.372, 5.907], [7.952, 8.429, 12.512], [1.845, 1.586, 6.238], [4.845, 1.714, 12.027], [5.596, 4.886, 7.282], [6.006, 5.726, 11.324], [6.114, 10.021, 9.254], [3.397, 1.702, 5.828], [9.326, 3.62, 11.866], [3.217, 5.222, 8.022], [0.969, 8.95, 7.896], [6.674, 5.241, 5.021], [6.487, 7.688, 23.552], [4.393, 9.378, 20.348], [10.443, 5.949, 23.926], [1.416, 4.384, 17.978], [0.211, 7.678, 19.656], [4.376, 9.796, 16.161], [2.385, 9.445, 23.973], [5.19, 9.436, 23.922], [2.704, 4.19, 22.149], [10.484, 4.201, 21.963], [6.519, 2.342, 19.892], [9.292, 2.521, 20.324], [2.386, 5.939, 23.967], [7.96, 0.691, 22.162], [6.486, 0.688, 23.549], [7.632, 9.441, 23.979], [0.189, 4.175, 19.723], [10.49, 0.692, 21.966], [1.595, 7.458, 18.038], [10.436, 2.452, 23.917], [2.71, 0.69, 22.158], [9.238, 5.958, 20.283], [5.24, 7.682, 21.964], [7.962, 7.695, 22.168], [1.175, 2.151, 14.839], [1.114, 9.565, 19.283], [9.164, 4.227, 18.357], [5.233, 4.187, 21.956], [2.38, 2.444, 23.968], [9.274, 9.398, 20.296], [0.098, 0.665, 19.878], [1.269, 5.907, 20.025], [8.05, 2.51, 18.593], [10.492, 7.706, 21.973], [6.674, 4.152, 18.065], [7.956, 4.196, 22.156], [3.824, 5.939, 22.439], [7.627, 2.441, 23.968], [9.074, 5.945, 22.452], [1.236, 4.193, 23.546], [5.264, 7.588, 19.894], [5.239, 0.684, 21.961], [6.848, 9.112, 16.301], [5.189, 5.932, 23.918], [7.93, 5.975, 18.713], [9.343, 7.472, 18.165], [2.718, 5.866, 18.479], [2.582, 2.427, 17.782], [5.185, 2.44, 23.915], [1.958, 7.836, 15.158], [3.958, 6.021, 20.195], [1.242, 7.695, 23.556], [1.236, 0.694, 23.551], [1.223, 2.324, 19.423], [3.825, 9.44, 22.445], [7.632, 5.938, 23.977], [9.07, 2.445, 22.443], [2.541, 3.307, 15.822], [10.442, 9.453, 23.937], [3.82, 2.441, 22.438], [9.288, 0.844, 18.396], [6.39, 6.394, 16.699], [6.921, 7.894, 18.923], [5.733, 0.751, 16.443], [6.061, 2.439, 15.02], [6.482, 4.189, 23.544], [4.917, 0.778, 19.781], [9.078, 9.445, 22.457], [2.71, 7.693, 22.161], [5.382, 4.047, 19.832], [4.013, 2.502, 20.375], [6.479, 5.777, 20.091], [6.305, 0.261, 18.35], [4.594, 2.146, 17.118], [5.034, 4.218, 16.405], [8.221, 9.427, 18.238], [0.979, 4.942, 11.166], [5.642, 9.735, 12.401], [3.981, 4.151, 18.37], [7.825, 4.068, 13.93], [9.775, 2.651, 15.248], [2.595, 5.957, 13.074], [3.48, 5.789, 16.447], [9.658, 5.94, 13.203], [1.601, 1.023, 16.526], [9.823, 7.725, 11.883], [3.044, 8.09, 13.458], [7.591, 5.574, 11.633], [7.969, 2.385, 14.803], [7.715, 1.697, 16.606], [1.709, 5.646, 15.316], [4.358, 7.828, 17.95], [2.439, 9.428, 17.352], [5.49, 7.912, 16.368], [3.303, 0.615, 18.597]]}, "structure_after_r2SCAN": {"cell_angstrom": [10.5, 10.5, 29.0], "elements": "O Si O O O O O O Si Si O O O Si O O O Si O O Si O O O Si Si O Si Si Si Si O O O O O O Si Si O Si O Si O O O O O Si Si O O O Si O O O Si O O Si O Si O O Si Si O O O O O Hf O O O Hf O O O O O O O O O Hf O Hf O O O O O O O Hf O O O O O Hf O Hf O O O Hf O Hf Hf Hf O O O Hf O Hf Hf O O O Hf Hf O Hf O Hf O O Hf O O O Hf O Hf Hf Hf O Hf O O O O Y Y O O O O O O O O O Y Y O Mo O Y O Y Mo O", "tags": "11000011000111110101000110110001100010001001010111000100100101010110100021211122221122221212212211122111121222221212111121122122212211111212211111111111111111111111111", "positions_angstrom": [[1.246, 3.728, 13.579], [0.707, 1.223, 9.096], [7.84, 9.416, 5.489], [8.157, 5.403, 7.278], [1.144, 0.239, 5.736], [3.814, 4.537, 5.476], [4.691, 10.268, 9.955], [6.858, 8.867, 10.121], [5.002, 1.686, 6.011], [2.759, 5.348, 6.439], [5.724, 2.92, 5.265], [5.638, 7.232, 11.812], [6.853, 0.974, 9.495], [6.676, 8.539, 11.721], [7.995, 0.967, 12.88], [1.071, 0.808, 12.864], [7.448, 3.324, 8.787], [10.199, 3.873, 10.609], [1.737, 1.59, 7.858], [5.04, 3.028, 9.792], [8.158, 5.497, 5.651], [0.932, 2.723, 5.538], [3.029, 6.828, 5.857], [9.387, 4.892, 9.622], [8.493, 4.665, 12.754], [9.995, 9.21, 8.541], [9.84, 8.49, 9.94], [1.923, 4.496, 12.321], [6.322, 9.556, 6.055], [4.019, 7.942, 6.473], [8.679, 4.283, 8.328], [5.46, 5.707, 9.77], [1.163, 8.768, 12.057], [1.177, 5.092, 6.338], [6.14, 9.698, 7.673], [0.122, 8.522, 5.493], [3.223, 10.084, 12.094], [4.744, 5.787, 8.335], [5.435, 4.437, 5.72], [9.903, 0.354, 8.591], [1.597, 10.286, 11.752], [5.652, 0.36, 5.395], [0.051, 3.935, 6.116], [4.69, 6.75, 14.25], [9.838, 3.474, 7.51], [5.256, 4.429, 12.031], [8.956, 8.503, 7.529], [1.485, 0.351, 10.241], [4.508, 3.165, 11.308], [6.198, 2.33, 8.89], [4.578, 7.365, 7.91], [5.369, 8.294, 5.641], [9.338, 4.465, 5.162], [4.641, 0.138, 11.541], [8.583, 6.984, 5.25], [2.973, 9.179, 6.382], [0.223, 2.558, 9.875], [1.333, 9.26, 6.339], [5.412, 1.902, 7.556], [2.959, 3.512, 11.529], [9.041, 8.372, 5.907], [8.056, 8.318, 12.438], [1.845, 1.586, 6.238], [4.783, 1.693, 11.919], [5.596, 4.886, 7.282], [5.974, 5.713, 11.322], [6.161, 10.023, 9.242], [3.397, 1.702, 5.828], [9.221, 3.512, 11.837], [3.217, 5.222, 8.022], [0.969, 8.95, 7.896], [6.674, 5.241, 5.021], [6.227, 6.855, 22.678], [4.249, 8.563, 19.494], [10.183, 5.116, 23.052], [1.23, 3.395, 17.229], [-0.101, 6.798, 18.825], [4.119, 9.185, 15.21], [2.125, 8.612, 23.099], [4.93, 8.604, 23.048], [2.444, 3.357, 21.275], [10.224, 3.368, 21.088], [6.365, 1.52, 19.162], [9.068, 1.658, 19.474], [2.126, 5.106, 23.093], [7.7, -0.142, 21.287], [6.226, -0.145, 22.675], [7.372, 8.609, 23.105], [-0.044, 3.287, 18.913], [10.23, -0.141, 21.092], [1.26, 6.561, 17.122], [10.176, 1.62, 23.042], [2.45, -0.143, 21.284], [8.959, 5.161, 19.415], [4.98, 6.849, 21.09], [7.702, 6.862, 21.294], [1.091, 1.801, 14.55], [0.881, 8.65, 18.516], [8.964, 3.36, 17.533], [4.973, 3.354, 21.082], [2.12, 1.611, 23.094], [9.011, 8.526, 19.414], [-0.079, -0.18, 19.033], [0.984, 5.064, 19.184], [7.84, 1.634, 17.788], [10.232, 6.873, 21.099], [6.515, 3.29, 17.26], [7.696, 3.363, 21.282], [3.564, 5.106, 21.565], [7.367, 1.608, 23.093], [8.814, 5.112, 21.578], [0.976, 3.361, 22.672], [5.045, 6.772, 19.047], [4.979, -0.149, 21.087], [6.646, 8.383, 15.449], [4.929, 5.1, 23.044], [7.685, 5.097, 17.793], [9.098, 6.584, 17.244], [2.442, 4.985, 17.669], [2.573, 1.598, 17.306], [4.925, 1.607, 23.041], [1.579, 7.818, 14.708], [3.693, 5.281, 19.348], [0.982, 6.862, 22.682], [0.976, -0.139, 22.676], [1.059, 1.487, 18.849], [3.565, 8.608, 21.57], [7.372, 5.105, 23.103], [8.81, 1.612, 21.568], [2.905, 2.243, 15.238], [10.182, 8.62, 23.063], [3.56, 1.608, 21.564], [9.135, 0.005, 17.555], [6.253, 5.486, 15.928], [6.615, 7.074, 17.876], [5.574, 0.019, 15.645], [5.861, 1.8, 14.464], [6.222, 3.356, 22.67], [4.812, -0.04, 18.902], [8.818, 8.612, 21.582], [2.45, 6.86, 21.287], [5.237, 3.199, 18.984], [3.78, 1.696, 19.442], [6.245, 4.983, 19.206], [6.249, -0.608, 17.559], [4.684, 1.24, 16.858], [4.708, 3.452, 15.57], [8.063, 8.605, 17.329], [0.854, 4.863, 11.133], [5.735, 9.744, 12.356], [3.824, 3.44, 17.569], [7.588, 3.804, 13.804], [9.563, 2.193, 14.762], [2.363, 5.942, 12.858], [2.991, 5.027, 15.696], [9.558, 5.729, 13.33], [1.288, 0.47, 16.08], [9.896, 7.507, 11.765], [3.097, 8.022, 13.312], [7.546, 5.496, 11.662], [7.829, 1.927, 14.24], [7.603, 0.809, 15.784], [1.089, 5.737, 14.905], [4.111, 7.117, 17.117], [2.19, 8.692, 16.652], [5.435, 7.073, 15.775], [3.073, -0.282, 17.924]]}, "run_times": ["melt and quench of 2 cells with the learned potential PET-MAD, 64 runs (167 atoms): 3,238 to 5,527 s each on 4 vCPUs (AMD EPYC, Intel Xeon).", "r²SCAN relaxation, 128 runs (167 atoms): 131 to 953 s each on 16 vCPUs (AMD EPYC, Intel Xeon).", "HSE06 single point, 4 runs (167 atoms): 482 to 805 s each on 16 vCPUs (AMD EPYC, Intel Xeon)."]}